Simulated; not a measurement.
{"formula": "VFeSi", "space_group": "Pnma", "property": "electric field gradients and quadrupole couplings", "method": {"name": "r²SCAN", "program": "dft", "known_error": "In our tests on 74 crystals, none a known magnet or with a U, 83 quadrupole couplings lay typically 10% from the measured ones, but small ones can be far off, and in four salts with nearly degenerate d orbitals Fe's Mössbauer splittings were mostly 1.6 to 3 times too large."}, "notes": ["The gradients are for atoms at rest. Vzz is the tensor's principal value of largest size. A coupling is the size of eQVzz/h, for the isotope's tabulated quadrupole moment Q (Stone, IAEA, INDC(NDS)-0833, 2021).", "The remaining notes are on the crystal's structure and ground state.", "r²SCAN puts the magnetic metals Cr, Fe and Co too low in energy beside many of their compounds, so one that has been made can seem unstable, most of all where that element is among its competing phases.", "r²SCAN can give a metal moments that are too large, or that the real one lacks, and can choose the wrong order."], "caution": "Some of these results are doubtful; see the notes after them.", "structure": {"cell": {"a": 6.211, "b": 3.251, "c": 7.362}, "sites": [["V", "4c", 0.039, 0.25, 0.1576], ["Fe", "4c", 0.1359, 0.25, 0.5639], ["Si", "4c", 0.2617, 0.25, 0.8612]], "relaxed_in": "r²SCAN", "starting_structure": "a calculated one from the Open Quantum Materials Database"}, "values": {"sites": {"V": {"Vzz_1e21_V_per_m2": 1.16, "asymmetry": 0.4, "isotope": "51V", "quadrupole_coupling_size_MHz": 1.45, "highest_NQR_line_MHz": 0.306}, "Fe": {"Vzz_1e21_V_per_m2": 1.81, "asymmetry": 0.71}, "Si": {"Vzz_1e21_V_per_m2": -1.4, "asymmetry": 0.74}}}, "ground_state": {"method": "r²SCAN", "program": "dft", "energy_above_hull_meV_per_atom": 18, "magnetic_order": "antiferromagnetic"}, "notes_on_the_results": {"notes": ["By Löwdin's projections, V's d orbitals hold 4.08 electrons, and dxy + dx²−y² − (dxz + dyz)/2 − dz² is +0.05, with z along the axis of Vzz. These counts move charge from anions to cations, so they compare only between sites with like neighbours, and to about 0.03 electron. A positive imbalance makes Vzz more positive, but uneven p orbitals, which aren't counted, often outweigh it.", "At Fe and Si, a coarser mesh of k-points may change the gradient by up to a quarter, or by 0.04 × 10²¹ V/m² where it is small.", "The gradients are those of the magnetic state, whose order, uneven filling of the orbitals or slight distortion can give a site a gradient or an asymmetry that the structure's symmetry forbids. Where it makes a site's atoms differ, the largest is given. Vzz runs from +1.07 to +1.16 at V, from −1.13 to +1.81 at Fe and from −1.40 to −1.26 at Si. An NQR line leaves out the hyperfine field of that order, which would split it.", "The remaining notes are on the crystal's structure and ground state.", "The crystal's relaxation moved far from the starting structure.", "In its magnetic order, a distortion strains the crystal by up to 0.3% and shifts atoms by up to 0.02 Å, which is averaged out in the structure that is given."]}, "run_times": {"this_property": ["r²SCAN single point with electric field gradients, 2 runs (24 atoms, spin-polarised): 58 s (300 k-points) and 4.0 min (650 k-points) on 16 vCPUs.", "r²SCAN single point (24 atoms, 300 k-points, spin-polarised): 2.2 min on 16 vCPUs (Intel Xeon).", "Together these used 1.9 vCPU-hours."]}}